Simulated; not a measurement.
{"film": "amorphous Y₂Si₂O₇", "gas": "O₂", "method": "Plane-wave PAW DFT in VASP 6.6.1, at Γ, in fixed periodic cells with one neutral molecule or atom of the gas. The learned potential PET-MAD-S 1.6, with D3, proposed the sites and paths, and chose the optimiser's steps. It knows no spin, so it was shown N₂ in place of O₂. The search can therefore miss places where O₂ takes an electron from the film or reacts with it. Any structure here was then relaxed on r²SCAN+rVV10's own forces, with a cutoff of 400 eV and VASP's standard PAW datasets for most non-metals. Those settings also gave the vibrations, and leave multiple bonds such as N₂'s about 1% too long. Energies are single points at those structures, with more accurate datasets and a cutoff of 600 eV, in r²SCAN+rVV10, rev-vdW-DF2, PBE0-D3(BJ) and r²SCAN. The last lacks long-range dispersion, and any of them may prefer another site or path than the first's. O₂ is held in its triplet. Energies have no zero-point or thermal term, unless they say so.", "cells": "The film is modelled by 5 periodic cells, with no surface, which were chosen from 8 for a low energy and a wide gap. They were quenched from the melt, with springs to keep hot anions from pairing: 5 by the learned potential NEP89, under 1 GPa, at a median of about 9 K/ps. The learned potential PET-MAD-S 1.6 then annealed each briefly and kept whichever of 210 or more local disturbances lowered it, and r²SCAN+rVV10 relaxed it to zero stress. This case tried 5 of them, with their atoms relaxed again in VASP.", "check_against_measurements": "This case has no verdict of its own. r²SCAN+rVV10's medians, with zero-point energy, were compared with measurements by marks that were set beforehand. For He, Ne, H₂, O₂, Ar and N₂ in plain, melt-quenched amorphous SiO₂ they're 0.07 eV from silica glass's heats of solution on average, and five bind too strongly. That passes the mark of 0.1 eV, but is 64% of their mean size, so it shows little more than that they're small. SiO₂ of ordinary density that was built by bond switching does the same.", "known_errors": "These are in r²SCAN+rVV10, with percentages of the values' mean size. A case's cells scatter by 0.12 eV (33%) on average, as a standard deviation, so a median of five is itself rough. In cells of 22 films, nearly all of light elements, eight k-points, relaxing at the final settings, or single points in a second code (our DFT code) each moved the value by at most 0.006 eV (under 2%) on average, as did eight copies of the cell with one molecule, in the learned potential. A harder search from another seed found a site more than 0.05 eV lower in 1 of 30 cells, by 0.38 eV (57% of that one).", "film_alone": {"atoms_in_a_cell": {"O": 70, "Si": 20, "Y": 20}, "density_g_per_cm3": 4.0, "median_gap_at_Γ_eV": {"r²SCAN+rVV10": 4.72, "rev-vdW-DF2": 4.17, "PBE0-D3(BJ)": 6.71, "r²SCAN": 4.83}}, "definitions": "A cell's energy of solution is that of moving one molecule or atom from the vacuum to the lowest site found in that cell, and is negative where it binds. The gas has to stay whole, with no new covalent bond, though it may bind to a metal's ion, and H₂O, NH₃, HF and H₂ to any cation. The potential relaxed it from dozens of starts in each cell, and r²SCAN+rVV10 from the lowest few of those. A real film also has rare sites that cells so small lack, which could hold the first of a gas more tightly. The gas's vibrations are harmonic, with the film held. One whose force constant is negative or under 0.05 eV/Å² is listed as soft, and is raised to that wherever it's used. The film's strain energy is that of its atoms as they stand, with the gas taken away, minus the relaxed film's. Two of the film's atoms count as bonded up to 0.33 Å beyond their covalent radii's sum, but not a metal to a metal, Si or Ge, nor two cations that only share an edge. A bond is listed as broken or made only if their distance also changes by more than 0.5 Å.", "cells_with_a_value": 5, "free_gas_in_r²SCAN+rVV10": {"bonds_Å": [1.224], "wavenumbers_per_cm": [1640]}, "median_energy_of_solution_eV": {"r²SCAN+rVV10": 0.13, "rev-vdW-DF2": 0.25, "PBE0-D3(BJ)": 0.43, "r²SCAN": 0.45}, "methods_with_dispersion_agree": {"on_the_sign": true, "spread_eV": 0.3, "as_a_percent_of_r²SCAN+rVV10's": 231}, "r²SCAN+rVV10's_median_with_the_gas's_zero-point_energy_eV": 0.18, "by_cell": {"cell 1": {"energy_above_the_free_gas_eV": {"r²SCAN+rVV10": 0.0, "rev-vdW-DF2": 0.16, "PBE0-D3(BJ)": 0.22, "r²SCAN": 0.32}, "r²SCAN+rVV10": {"zero-point_energy_above_the_free_gas's_eV": 0.04, "gas's_wavenumbers_per_cm": [80, 140, 150, 150, 200, 1600], "gas's_bonds_Å": [1.226], "nearest_contacts_Å": "O···O 2.69, O···O 2.70, O···O 2.75, O···O 2.79, O···O 2.79, O···O 2.85", "gas's_Bader_charge": -0.08, "gas's_share_of_its_free_spin": 0.97, "from_its_centre_to_the_untouched_film's_nearest_atom_Å": 2.59, "film's_largest_move_Å": "O 0.15", "film's_strain_energy_eV": 0.07, "film's_bonds_changed": "none", "gas's_atoms_from_its_centre_Å": "O 0.36 0.42 0.26; O -0.36 -0.42 -0.26", "film's_atoms_within_4_Å_of_that_centre": "O 1.41 -0.46 -2.30; O 0.96 -2.14 1.43; O -1.65 2.20 0.16; Si 0.17 -1.29 2.61; O -1.41 -1.21 2.26; O 0.73 2.26 -2.03; O -1.69 0.65 -2.58; O 0.78 0.13 3.10; O -3.08 -0.89 -0.73; O 2.68 1.86 0.86; Y 2.80 1.03 -1.58; Si -2.54 -0.65 -2.22; Y 2.02 -2.35 -1.50; O -1.49 -1.83 -2.76; O 3.63 -0.63 -0.43; Y -1.69 2.77 -1.89; O 0.62 3.50 1.27; Y 0.22 0.65 -3.73; O -1.98 1.73 2.74; Y -2.82 -2.43 0.99; Si -2.33 2.69 1.49; O -1.60 -3.50 -0.53"}}, "cell 2": {"energy_above_the_free_gas_eV": {"r²SCAN+rVV10": 0.21, "rev-vdW-DF2": 0.35, "PBE0-D3(BJ)": 0.46, "r²SCAN": 0.52}, "r²SCAN+rVV10": {"zero-point_energy_above_the_free_gas's_eV": 0.05, "gas's_wavenumbers_per_cm": [110, 150, 180, 230, 250, 1570], "gas's_bonds_Å": [1.229], "nearest_contacts_Å": "O···O 2.53, O···O 2.56, O···Y 2.56, O···O 2.59, O···O 2.74, O···O 2.79", "gas's_Bader_charge": -0.1, "gas's_share_of_its_free_spin": 0.95, "from_its_centre_to_the_untouched_film's_nearest_atom_Å": 2.42, "film's_largest_move_Å": "O 0.24", "film's_strain_energy_eV": 0.14, "film's_bonds_changed": "none", "gas's_atoms_from_its_centre_Å": "O -0.59 -0.17 0.06; O 0.59 0.17 -0.06", "film's_atoms_within_4_Å_of_that_centre": "O -0.02 2.19 -1.49; O 0.55 -0.58 2.57; O -0.55 -2.10 -1.66; O 1.87 -1.96 -0.53; Y -1.30 0.73 2.35; O -0.76 2.58 1.09; O 1.15 0.15 -2.83; Si 0.19 3.05 -0.09; Si 0.74 -2.92 -1.17; O 1.67 2.79 0.54; O 3.07 -0.33 1.24; Si 2.12 -0.19 2.56; Si 0.33 1.61 -2.96; O -2.96 1.36 0.96; O -3.24 -1.01 -0.12; Si -3.77 0.51 -0.10; Y -2.31 -3.06 -0.58; O -1.02 1.04 -3.68"}}, "cell 3": {"energy_above_the_free_gas_eV": {"r²SCAN+rVV10": 0.19, "rev-vdW-DF2": 0.34, "PBE0-D3(BJ)": 0.52, "r²SCAN": 0.51}, "r²SCAN+rVV10": {"zero-point_energy_above_the_free_gas's_eV": 0.06, "gas's_wavenumbers_per_cm": [140, 170, 210, 230, 250, 1520], "gas's_bonds_Å": [1.233], "nearest_contacts_Å": "O···Y 2.51, O···O 2.54, O···Y 2.54, O···O 2.59, O···O 2.62, O···O 2.62", "gas's_Bader_charge": -0.14, "gas's_share_of_its_free_spin": 0.93, "from_its_centre_to_the_untouched_film's_nearest_atom_Å": 2.44, "film's_largest_move_Å": "O 0.13", "film's_strain_energy_eV": 0.13, "film's_bonds_changed": "none", "gas's_atoms_from_its_centre_Å": "O -0.16 0.31 -0.51; O 0.16 -0.31 0.51", "film's_atoms_within_4_Å_of_that_centre": "O -1.44 1.56 1.42; O 1.24 1.88 1.35; O 2.19 -0.69 -1.40; Y 1.89 1.71 -0.89; O -1.94 -1.68 0.95; O -0.15 -2.69 -0.55; Si -1.71 -2.28 -0.53; Si -0.10 2.04 2.24; Y -1.45 0.47 -2.69; O -2.44 -1.23 -1.50; O 2.04 -1.62 1.87; O 0.51 1.64 -2.75; O -0.23 -1.46 -3.16; O -1.04 -1.23 3.31; Y 1.25 -2.79 -2.20; O 0.83 3.70 -0.45; O -0.04 1.20 3.62; O 3.71 0.63 0.69; Si -1.98 -2.16 2.48; O -3.12 1.48 -1.71; Si -2.98 1.75 1.87; Y 1.26 -0.70 3.67; Y 1.03 -3.51 1.59"}}, "cell 4": {"energy_above_the_free_gas_eV": {"r²SCAN+rVV10": 0.13, "rev-vdW-DF2": 0.25, "PBE0-D3(BJ)": 0.43, "r²SCAN": 0.45}, "r²SCAN+rVV10": {"zero-point_energy_above_the_free_gas's_eV": 0.05, "gas's_wavenumbers_per_cm": [110, 130, 160, 210, 230, 1570], "gas's_bonds_Å": [1.227], "nearest_contacts_Å": "O···Y 2.55, O···O 2.56, O···O 2.61, O···O 2.69, O···O 2.69, O···O 2.73", "gas's_Bader_charge": -0.14, "gas's_share_of_its_free_spin": 0.94, "from_its_centre_to_the_untouched_film's_nearest_atom_Å": 2.36, "film's_largest_move_Å": "O 0.35", "film's_strain_energy_eV": 0.15, "film's_bonds_changed": "none", "gas's_atoms_from_its_centre_Å": "O -0.47 -0.40 -0.03; O 0.47 0.40 0.03", "film's_atoms_within_4_Å_of_that_centre": "O 0.81 -2.34 -1.08; O -1.49 2.22 0.75; O -0.45 1.78 -2.14; O 2.29 -1.37 0.93; Y 1.37 2.45 -1.20; O -2.98 -0.13 0.66; O -1.39 -1.54 2.27; Si 2.27 -2.15 -0.49; O -1.74 -0.46 -2.63; O 1.59 2.48 1.30; O 1.27 -0.21 3.04; Si -2.91 1.51 0.51; O 3.13 1.11 -0.48; Y 0.64 -2.30 2.37; Si -0.74 0.67 -3.31; Y 2.95 0.62 1.75; O 0.61 -0.30 -3.55; Si -2.80 -0.85 2.20; Y -0.36 -2.29 -2.86; O -3.27 1.75 -1.06; O 3.26 -1.33 -1.59"}}, "cell 5": {"energy_above_the_free_gas_eV": {"r²SCAN+rVV10": -0.03, "rev-vdW-DF2": 0.13, "PBE0-D3(BJ)": 0.23, "r²SCAN": 0.28}, "r²SCAN+rVV10": {"zero-point_energy_above_the_free_gas's_eV": 0.05, "gas's_wavenumbers_per_cm": [100, 150, 180, 190, 210, 1590], "gas's_bonds_Å": [1.225], "nearest_contacts_Å": "O···Y 2.65, O···O 2.66, O···O 2.69, O···O 2.71, O···O 2.75, O···O 2.76", "gas's_Bader_charge": -0.07, "gas's_share_of_its_free_spin": 0.96, "from_its_centre_to_the_untouched_film's_nearest_atom_Å": 2.4, "film's_largest_move_Å": "O 0.24", "film's_strain_energy_eV": 0.11, "film's_bonds_changed": "none", "gas's_atoms_from_its_centre_Å": "O -0.23 -0.19 0.53; O 0.23 0.19 -0.53", "film's_atoms_within_4_Å_of_that_centre": "O 2.39 -0.59 0.82; O -2.09 -1.05 -1.33; O -1.63 2.15 -0.33; O -0.15 2.29 1.74; O 0.13 -2.53 -1.45; Y 2.47 1.54 -0.97; Si -0.45 3.06 0.32; Y 1.52 0.89 2.60; Si -1.12 -1.80 -2.31; O 0.77 3.04 -0.78; O -1.65 -1.92 2.02; O -0.43 -0.76 -3.39; O 1.97 0.36 -2.92; O 2.64 2.16 1.11; Y -3.09 -2.05 0.24; Si -0.06 -3.81 -0.32; O 0.80 -3.62 1.04; Si -3.11 2.20 -0.95; Si 3.83 -1.10 0.29"}}}, "run_times": ["r²SCAN+rVV10 relaxation and vibrations of the free gas, in VASP (2 atoms): 442 s on 16 vCPUs (AMD EPYC).", "single points in r²SCAN+rVV10, then rev-vdW-DF2, then r²SCAN, then PBE0-D3(BJ), in VASP, 16 runs (2 to 112 atoms): 340 to 6,181 s each on 16 vCPUs (AMD EPYC, Intel Xeon).", "r²SCAN+rVV10 relaxation of the film alone, in VASP, 11 runs (110 atoms): 250 to 2,395 s each on 16 vCPUs (AMD EPYC, Intel Xeon).", "the search for sites and paths with the learned potential PET-MAD-S 1.6, 5 runs (112 atoms): 3,949 to 11,566 s each on 16 vCPUs (AMD EPYC, Intel Xeon).", "r²SCAN+rVV10 relaxation of the gas at a site, in VASP, 11 runs (112 atoms): 528 to 2,359 s each on 16 vCPUs (AMD EPYC, Intel Xeon).", "r²SCAN+rVV10 search for the saddle at a top, in VASP, 54 runs (112 atoms): 1,097 to 13,420 s each on 16 vCPUs (AMD EPYC, Intel Xeon).", "r²SCAN+rVV10 relaxations from both sides of the highest top, in VASP, 5 runs (112 atoms): 4,801 to 8,505 s each on 16 vCPUs (AMD EPYC, Intel Xeon).", "single points in r²SCAN+rVV10, in VASP, 10 runs (110 atoms): 319 to 647 s each on 16 vCPUs (AMD EPYC, Intel Xeon).", "r²SCAN+rVV10 vibrations of the gas in the held film, in VASP, 10 runs (112 atoms): 1,485 to 2,543 s each on 16 vCPUs (AMD EPYC, Intel Xeon)."]}